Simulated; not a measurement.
{"formula": "MgSi2B12", "space_group": "Pnma", "property": "point defect", "of": {"defect": "N on Si's site", "site": ["Si", "4c", 0.0817, 0.25, 0.8679]}, "method": {"name": "r²SCAN supercell at one k-point, searched from several starting structures in PBEsol, corrected for its size, and set against HSE06's band edges", "program": "VASP 6.6.1, with our DFT code for the band edges and the permittivity, and pydefect 0.10.1 for the correction"}, "notes": ["N₂ is taken as no richer than at 1000 K and 1 bar, and all else is at 0 K.", "The remaining notes are on the crystal's structure and ground state.", "The gap in r²SCAN is typically 20 to 30% too narrow, by our tests."], "caution": "Some of these results are doubtful; see the notes after them.", "structure": {"cell": {"a": 11.003, "b": 6.113, "c": 8.377}, "sites": [["Mg", "4c", 0.0709, 0.25, 0.1589], ["Si", "4c", 0.0817, 0.25, 0.8679], ["Si", "4c", 0.4155, 0.25, 0.1012], ["B", "4c", 0.1007, 0.25, 0.4454], ["B", "4c", 0.1534, 0.25, 0.6487], ["B", "4c", 0.3526, 0.25, 0.3454], ["B", "4c", 0.403, 0.25, 0.5569], ["B", "8d", 0.1693, 0.5148, 0.9668], ["B", "8d", 0.1728, 0.017, 0.5301], ["B", "8d", 0.2082, 0.5919, 0.1662], ["B", "8d", 0.213, 0.091, 0.3335]], "relaxed_in": "r²SCAN", "starting_structure": "a measured one from the Crystallography Open Database"}, "values": {"host_band_gap_eV": 2.64, "stable_charges": [1, 0, -1], "transition_levels": [{"charges": "+1/0", "above_valence_band_eV": 1.39, "below_conduction_band_eV": 1.25}, {"charges": "0/-1", "above_valence_band_eV": 1.9, "below_conduction_band_eV": 0.74}], "formation_energy_with_fermi_level_at_valence_band_top_eV": {"+1": 2.91, "0": 4.3, "-1": 6.21}, "formation_energy_with_fermi_level_in_mid_gap_eV": 4.23, "growth_for_these_energies": {"favours_the_defect": "most", "chemical_potentials_from_elements_at_0_K_eV": {"N": -3.13, "Si": -0.17}, "in_equilibrium_with": ["solid SiB₃ from the Materials Project", "solid MgB₉N from the Materials Project"]}, "unpaired_electrons": {"+1": 0, "0": 1, "-1": 0}, "capture_of_a_carrier": {"charge_before": 0, "captures": "hole", "zero_phonon_line_eV": 1.39, "relaxation_energy_eV": 0.48, "mean_phonon_energy_meV": 62, "huang_rhys_factor": 7.6, "classical_barrier_to_nonradiative_capture_eV": 0.44, "emission_peak_if_radiative_eV": 0.92, "emission_width_at_300_K_eV": 0.44}}, "ground_state": {"method": "r²SCAN", "program": "our DFT code", "energy_above_hull_meV_per_atom": 0, "magnetic_order": "none"}, "notes_on_the_results": {"notes": ["Charges from +1 to −1 were calculated, in a supercell of 120 atoms whose images lie 10.4 Å apart. There, at one mean-value k-point, away from Γ, VASP relaxed 14 defect structures with PBEsol, and then, with r²SCAN, the best at each charge that the defect held. A relaxation stops, often at its first step in the second functional, once it is predicted to gain under 4 meV more in the first or 8 meV in the second, and that gain is counted. One that runs out of steps may have up to 50 meV left. The size correction (after Kumagai and Oba) uses a static permittivity of 9.2 to 11.9 by axis. Of two sites it is on the one that is lowest at a charge of +1, by 0.31 eV in PBEsol. Its other charges were started only there, and on another site its levels may differ.", "Aligned by the mean electrostatic potential, HSE06's valence-band top lies 0.44 eV below r²SCAN's, and its conduction-band bottom 0.08 eV above r²SCAN's, whose gap is 2.11 eV with the supercell's settings. Unless it is said below, a deep level stays put while those edges move, so its depth changes by that edge's shift.", "At a charge of +1, it has 3 B at 1.67 to 1.75 Å, where Si had 4 B at 2.00 to 2.06 Å (of which 1 B is now 2.54 Å away), and lies 0.4 Å off the site. At a charge of 0, with one unpaired electron and 56% of the atoms' spin on one B, it has 3 B at 1.59 to 1.62 Å, where Si had 4 B at 2.00 to 2.06 Å (of which 1 B is now 2.81 Å away), and lies 0.7 Å off the site. At a charge of −1, it has 3 B at 1.59 Å, where Si had 4 B at 2.00 to 2.06 Å (of which 1 B is now 2.97 Å away), and lies 0.8 Å off the site, and 2 Mg atoms have moved 1.4 to 1.5 Å towards the defect's site.", "At a charge of 0 the defect can capture a hole from the valence-band top, which frees 1.39 eV. The atoms then move, by 2.0 amu^½ Å in mass-weighted distance, and give 0.48 eV to phonons, so the emission peaks at 0.92 eV. Of that relaxation, 0.05 eV is the correction for the cell's size, mostly for the ions' polarisation beyond it. The motion and its forces are only those within the cell. By the forces that set off that motion, the phonons' mean energy is 62 meV, and so the Huang–Rhys factor is 7.6. That makes the band 0.41 eV wide at half its height in the cold, and 0.44 eV at 300 K. The two states' parabolas cross 0.44 eV up, which is the classical barrier to capture without light. Any error in HSE06's gap passes into these energies. Stiff modes rule the phonons' mean energy, so the Huang–Rhys factor is a lower bound. In our tests in GaN, this method's emission peaks were 0.15 to 0.9 eV too low.", "Only the nearest neighbours are listed, so longer bonds may be left out. HSE06 often makes so wide a gap too narrow, by a few tenths of an eV or, in the widest, by over 2 eV, so levels may lie further from one edge or both than is given, and one just inside the true gap may be missed. The edges' error also passes into the formation energies of charged states, and of those with a shallow or localised carrier."], "on_the_method": {"known_error": "Twenty donors' levels were 0.15 eV from measured ones on average, but the seven deeper than 0.1 eV were 0.4 off and the worst 1.4; formation energies were 0.5 eV off for Schottky and Frenkel pairs, nearly all in halides, and a like calculation of neutral oxygen vacancies was 0.8 eV off."}}, "run_times": {"this_property": ["Our DFT code, r²SCAN single point (60 atoms, 16 k-points): 11 s on 4 vCPUs (AMD EPYC).", "Our DFT code, HSE06 single point with band energies (60 atoms, 16 k-points, bands at 4 k-points): 3.1 min on 32 vCPUs (AMD EPYC).", "Our DFT code, r²SCAN single point with band energies (60 atoms, 54 k-points, bands at 4 k-points): 25 s on 16 vCPUs (Intel Xeon).", "Our DFT code, r²SCAN DFPT Γ-point phonons, permittivity and Born charges with their ground state (60 atoms, 36 k-points, further k-points of its own for the field's response): 2.7 min on 16 vCPUs (Intel Xeon).", "pydefect, finite-size charge corrections, 14 runs: 2 to 5 s each on 4 vCPUs, summing to 44 s.", "Its runs, timed or not, include those on the perfect crystal, and any on an element, but not those behind its hull of competing phases."]}}